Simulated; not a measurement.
{"film": "amorphous In–Mg oxide (In:Mg = 5:1)", "defect": "an oxygen vacancy", "series": "Oxygen vacancies in amorphous In–Mg oxide (In:Mg = 5:1), from site to site", "method": "Plane-wave PAW DFT in our DFT code, at the one k-point (¼, ¼, ¼) and at the film's own fixed lattice. r²SCAN found the structures, with the middle of a smooth cutoff at 330 eV in the searches and then at 540 eV. HSE06, DD-PBE0 and HISS are single points at those structures, at 510 eV. DD-PBE0 has 1/ε∞ = 0.254 of exact exchange, by the film's calculated ε∞, and HISS is a double range-separated hybrid. An even number of electrons was relaxed without spin, and then tested for a lower magnetic state in r²SCAN, but in the hybrids only at saddles with a narrow gap. \"HSE06, relaxed\" is no single point, but has each structure converged again in HSE06. At each charge DFT relaxed starting structures about the site, and for a full shell that stayed there a learned potential proposed more. The lowest form at the site was taken, which needn't be the lowest in the cell. Where hops were searched, it then settled, step by step, into any lower minimum that it reaches with its electrons kept, either over less than 0.2 eV or, if that minimum is no hop away, by a way no higher than its lowest hop. Values are for the settled form unless they say otherwise. A vacancy lies at that O site of the perfect film which is left over when all O are matched to those by the least movement, so it can move while trapped electrons stay on some of the same metals. An ionised one often settles at another site, and its main level then includes that move. Annealing, which wasn't done, would let an ionised one find lower sites and the glass close up further about it, and so raise its levels. Where no other start held two electrons, some moved metals or an O by 1 to 3 Å to make room for them, and how fast such a form arises is unknown. A formation energy has the Fermi level at the conduction edge, counts O from ½O₂ and H from ½H₂ at rest, and has Kumagai and Oba's correction for a charge's images. A level (q/q′) is the Fermi level at which those charges tie. Levels are counted from the same method's conduction edge in the perfect cell, with its atoms at rest, so a negative one is in the gap and a positive one in the band. That edge is at Γ, from a 2×2×2 mesh. Electrons that spread over more than a quarter of the atoms are the band's, and give no value. Atoms' shares and charges, lengths and harmonic wavenumbers are r²SCAN's. A free energy adds the ideal gas and three modes for each atom that comes or goes, and no other change in the film's vibrations or edges. To see whether the glass itself had relaxed, each full shell's form was undone, with any missing O put back in the best of up to 25 holes. A form one hop away wasn't, and may include such a gain. It's the end of one of the lowest few hops, and others may end lower. A metal counts as bonded to O and to H within 2.65 and 2.45 Å for In and 2.65 and 2.45 Å for Mg. A bond to O is broken or made if it passes that by 0.15 Å on both sides. Coordinates are in Å from the O, the vacant site, the H or the middle of two H.", "film's_making": "The film is modelled by 6 cubic and periodic cells of 145 atoms, with no surface and no hydrogen of their own. They're fully oxidised (In at +3, Mg at +2), so no cation dopes them, and they have no carriers. A learned potential cooled each from a melt, at 30 K/ps from 1,900 to 700 K, at no pressure. Its cations began mixed at random, and cells so small can't show whether they would separate. 2 more of this film's cells were dropped for beginning to crystallise. r²SCAN relaxed the cells to zero pressure, though a cube keeps a shear stress, mostly of 1 to 2 GPa, and aged them: it put a vacancy (neutral, and +2) or a proton at each O, or a hydride beside each metal atom, relaxed, undid that and relaxed again, and kept forms that were over 0.04 eV lower with no O–O or metal–metal bond. A wider search can still find lower ones. A sputtered or ALD film isn't made so, and its structure may differ.", "known_errors": "A random sample of defects was repeated, across some tens of amorphous oxides of In or Sn with various other cations. At the same structures, 34 r²SCAN levels differed in VASP by 0.03 eV, and 70 formation energies by 0.05 (root mean squares; 2 and 4% of the gap). From each method's conduction edge, 136 levels lay on average 0.53 eV higher in r²SCAN than in the RPA with G₀W₀'s edge, and 0.38 higher in HSE06 (20 and 14% of G₀W₀'s gap). DD-PBE0's and HISS's differed from the RPA's by 2 and 4% of it (root mean squares), though their gaps are 19 and 23% wider. None of those was a one-electron level, or that of a hydroxyl's own search. The following tests are of the same methods in amorphous In–Ga–Zn oxides, and not in this film. At 34 sites r²SCAN's search was repeated with twice the effort and another seed. Of their 60 forms, 49 kept their energy within 0.05 eV. Seven came out lower, by up to 0.4 eV (about 30% of r²SCAN's gap), and four higher, by up to 0.75. Forms in five compositions were relaxed again in cells eight times as large, in r²SCAN at the lower cutoff and with no new search. Some bare vacancies then gave their electrons to the band, and fell by 0.4 to 1.5 eV (30% of r²SCAN's gap or more), so the small cell can hold forms that a film wouldn't. They were all three neutral ones whose filled level lay within 0.3 eV of the conduction edge, three of 13 from there to 0.7, and seven of nine at +1 within 0.6, but none of 13 deeper forms. With electrons kept at the defect, 39 levels moved by 0.05 eV (root mean square; 4% of that gap), and 81 formation energies by 0.06, but 20 others, in which more than five atoms move over 0.5 Å, by 0.18 (15%). Where the ionised vacancy barely stays at its site, how far it settles depends on the search. ", "lab_check": "Nothing that this method gives for defects in this film has been checked against measurements. Against six measured amorphous oxides with Sn or Mg, HSE06's gaps were on average 31% too narrow, and HISS's and DD-PBE0's 12 and 15% off (root mean squares). What follows is of the same method in oxides of In, Ga and Zn alone. We found no measured thermodynamic level or formation energy of this defect in an amorphous film, so those and their trends with composition are unchecked. In crystalline ZnO, each method makes the vacancy deep, with no stable +1 charge, as is observed. Its filled level's depth there was 32% (1.0 eV) less than its absorption peak's energy in HSE06, which misses our bar of 0.8 eV, and 9 to 11% less in DD-PBE0 and HISS. With no bar set, 53 neutral vacancies' filled levels in amorphous InGaZnO₄ were compared with the mean optical depths of states in two sorts of transistor, which were put down to vacancies only by comparison with DFT. On average HSE06's were 17 and 31% too shallow, DD-PBE0's 36 and 13% too deep, and HISS's within 15%. HSE06's gap of amorphous InGaZnO₄ is 21% under measured ones, and DD-PBE0's and HISS's are 8 to 9% over.", "cell": {"atoms": "In50 Mg10 O85", "side_Å": 12.32, "film's_density_g/cm³": 6.47}, "site": "cell 5, site 78 (In3Mg), an O that was chosen at random, apart from its cell's others", "that_O_in_the_perfect_film": {"its_metals_(and_how_many_O_each_has)": "In at 2.05 Å (6 O), In at 2.12 Å (5 O), Mg at 2.12 Å (5 O), In at 2.14 Å (5 O)", "Bader_charge_e": -1.33, "electron's_potential_energy_over_the_mean_at_O_eV": -0.43, "atoms_within_3.5_Å_xyz": "O 0.00 0.00 0.00; In -0.36 1.90 -0.67; In -1.17 -1.64 -0.66; Mg 0.00 0.13 2.12; In 2.12 -0.04 -0.29; O 0.76 -2.50 -0.38; O -1.26 1.71 1.80; O 2.02 0.18 2.03; O 1.91 2.09 -0.62; O -0.44 -1.83 2.31; O 2.02 -0.26 -2.42; O -2.52 1.59 -1.24; O -1.73 -0.86 -2.58; O -2.97 -1.38 0.45; O 0.29 1.89 -2.75; In 0.11 -0.18 -3.46"}, "cell's_gap_eV": {"r²SCAN": 1.3, "HSE06": 2.19, "DD-PBE0": 2.91, "HISS": 3.08, "HSE06, relaxed": 2.23}, "calculated_static_permittivity_in_the_correction": 14.6, "charges": [{"charge": "+2", "starting_structures": "28, of which 4 went to another place or bonding", "has_settled_at_another_O_site": {"its_metals_(and_how_many_O_each_has)": "In at 2.10 Å (6 O), In at 2.14 Å (6 O), In at 2.29 Å (6 O), In at 2.31 Å (6 O)", "Bader_charge_e": -1.28, "electron's_potential_energy_over_the_mean_at_O_eV": 0.21}, "from_the_chosen_site_Å": 7.51, "film's_change": {"furthest_move": "O by 2.93 Å", "move_over_0.5_Å": "9 O", "bonds_broken": "10 In–O and 4 Mg–O", "bonds_made": "10 In–O and 2 Mg–O"}, "atoms_within_3.5_Å_xyz": "O 0.91 0.17 1.73; In 1.04 0.17 -1.87; O -1.99 0.26 1.12; O 1.36 -1.67 -0.90; In 1.11 2.04 0.85; In -2.34 -0.10 -0.87; O -1.01 0.56 -2.32; O 0.94 2.17 -1.22; In 1.54 -1.72 1.36; O -1.62 -2.14 -0.40; In -2.15 -1.63 1.88; O -1.91 2.83 -0.12; O -0.19 -2.49 2.40", "formation_energy_eV": {"r²SCAN": 0.91, "HSE06": 0.77, "DD-PBE0": 1.41, "HISS": 1.56, "HSE06, relaxed": 0.82}, "of_which_the_images'_correction_in_r²SCAN_eV": 0.28, "formation_energy_at_the_chosen_site,_before_it_settles_eV": {"r²SCAN": 3.65, "HSE06": 3.68, "DD-PBE0": 4.33, "HISS": 4.76, "HSE06, relaxed": 3.71}}, {"charge": "+1", "starting_structures": "4", "trapped_electrons": {"of_the_highest_filled_level": "In with 5 O has 12% (and gains 0.24 e), In with 4 O has 10% (and gains 0.21 e)", "closest_of_those_metals": "In–In at 3.68 Å, against 3.63 in the perfect film"}, "film's_change": {"furthest_move": "O by 0.99 Å", "move_over_0.5_Å": "4 O", "bonds_broken": "3 In–O and 1 Mg–O", "bonds_made": "3 In–O and 1 Mg–O"}, "trapped_electrons'_Kohn–Sham_level_eV": {"r²SCAN": -0.14, "HSE06": -0.44, "DD-PBE0": -1.07, "HISS": -0.77, "HSE06, relaxed": -0.47}, "formation_energy_eV": {"r²SCAN": 3.76, "HSE06": 3.68, "DD-PBE0": 4.04, "HISS": 4.55, "HSE06, relaxed": 3.7}, "of_which_the_images'_correction_in_r²SCAN_eV": 0.07}, {"charge": "0", "starting_structures": "32", "trapped_electrons": {"of_the_highest_filled_level": "In with 5 O has 15% (and gains 0.55 e), In with 4 O has 13% (and gains 0.42 e)", "closest_of_those_metals": "In–In at 3.20 Å, against 3.63 in the perfect film"}, "film's_change": {"furthest_move": "Mg by 0.27 Å", "bonds_made": "1 In–O"}, "atoms_within_3.5_Å_xyz": "In -0.38 1.68 -0.58; In -1.19 -1.41 -0.67; In 2.08 -0.15 -0.31; Mg 0.03 0.13 2.39; O 0.80 -2.26 -0.35; O -1.22 1.55 1.76; O 1.97 0.16 2.00; O 1.93 1.99 -0.59; O -0.42 -1.80 2.33; O 2.02 -0.26 -2.43; O -2.57 1.58 -1.26; O -1.78 -0.85 -2.67; O -3.00 -1.34 0.47; O 0.29 1.88 -2.74; In 0.10 -0.16 -3.46", "trapped_electrons'_Kohn–Sham_level_eV": {"r²SCAN": -0.42, "HSE06": -0.87, "DD-PBE0": -1.53, "HISS": -1.3, "HSE06, relaxed": -0.94}, "formation_energy_eV": {"r²SCAN": 3.68, "HSE06": 3.49, "DD-PBE0": 3.52, "HISS": 4.05, "HSE06, relaxed": 3.49}}], "level_(+2/0)_from_the_conduction_edge_eV": {"r²SCAN": 1.39, "HSE06": 1.36, "DD-PBE0": 1.06, "HISS": 1.25, "HSE06, relaxed": 1.33}, "stable_charge_at_the_conduction_edge,_before_any_hop": {"r²SCAN": "+2", "HSE06": "+2", "DD-PBE0": "+2", "HISS": "+2", "HSE06, relaxed": "+2"}, "those_methods_agree_on_it": true, "levels_with_every_charge_at_the_chosen_site_eV": {"(+2/0)": {"r²SCAN": 0.02, "HSE06": -0.09, "DD-PBE0": -0.4, "HISS": -0.35, "HSE06, relaxed": -0.11}, "(+2/+1)": {"r²SCAN": 0.1, "HSE06": 0.01, "DD-PBE0": -0.29, "HISS": -0.22, "HSE06, relaxed": -0.01}, "(+1/0)": {"r²SCAN": -0.07, "HSE06": -0.19, "DD-PBE0": -0.52, "HISS": -0.49, "HSE06, relaxed": -0.21}}, "correlation_energy_U_there,_the_second_electron's_level_less_the_first's_eV": {"r²SCAN": -0.17, "HSE06": -0.2, "DD-PBE0": -0.22, "HISS": -0.28, "HSE06, relaxed": -0.19}, "notes": ["At charge +1, in r²SCAN, HSE06 and relaxed HSE06, the highest filled level lies over the conduction edge or within 0.6 eV of it, so in a larger cell the band may take its electrons."], "note_on_the_runs": "A run of rough relaxations has up to four, with the time of all and the steps of the longest.", "run_times": ["rough r²SCAN relaxations of a search, in our DFT code, 37 runs (144 to 145 atoms): 54 to 1,831 s each on 4 vCPUs (AMD EPYC, Intel Xeon).", "relaxations with a learned potential, and not DFT, 2 runs (144 atoms): 6 to 7 s each on one shared H100.", "r²SCAN relaxation and single point, in our DFT code, 6 runs (144 to 145 atoms): 119 to 499 s each on 8 vCPUs (AMD EPYC, Intel Xeon).", "single points in HSE06, DD-PBE0, HISS, with the search for lower states, in our DFT code, 5 runs (144 to 145 atoms): 41 to 133 s each on one H100.", "HSE06 relaxation and single point, in our DFT code, 5 runs (144 to 145 atoms): 20 to 47 s each on one H100.", "the molecule O₂ in each method, in our DFT code (2 atoms): 59 s on one H200.", "r²SCAN force constants by finite differences, in our DFT code (145 atoms): 346 s on 8 vCPUs (Intel Xeon).", "single points in r²SCAN, HSE06, DD-PBE0, HISS, with the search for lower states, in our DFT code (145 atoms): 109 s on one H100.", "single points in HSE06, with the search for lower states, in our DFT code (145 atoms): 37 s on one H100."]}